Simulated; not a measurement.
{"formula": "Ag2CrO2", "space_group": "P-3m1", "property": "surface energy and work function", "of": {"face": "(0 0 0 1)", "terminations": ["O, with Cr at 0.99 Å beneath it as cut", "Ag, with Ag at 2.26 Å beneath it as cut"]}, "method": {"name": "r²SCAN on a slab", "program": "dft", "known_error": "In our r²SCAN tests on four faces of Fe and Ni, work functions were 0.25 to 1.0 eV too low, and Fe's mean surface energy matched measurement; other magnets' are untested."}, "notes": ["The slab was started in the crystal's magnetic order, and no other was tried at the face.", "The surface stress is rough: in our test on one face of a metal, it went from 0.8 to 1.9 N/m with the mesh and the thickness.", "The moments are sizes, for each element's outermost atoms, however deep those lie. Each is within a sphere whose radius is about 0.4 of its atom's shortest bond, so a change in that bond at the face changes the value by that alone.", "The cut breaks 13.3 Ag–O (2.22 Å) bonds per nm², for the two new faces together.", "The slab's two sides differ, so its energy and stress are their means, and any pair of numbers is in the order of the terminations.", "The slab's atoms weren't shaken in DFT, so any distortion that orders the orbitals at the face may have been missed. In our tests with a U on six faces whose ions have a choice of orbitals, shaking lowered two surface energies, by 12 and 23%.", "The slab is bare and stoichiometric. A learned potential (PET-OMat) chose its cut and starting positions, from which r²SCAN relaxed it, with its middle held. A reconstruction may have been missed, and no other thickness was tried.", "The remaining notes are on the crystal's structure and ground state.", "Without a U, r²SCAN can turn an insulating oxide or halide with moments into a metal.", "r²SCAN can give a metal moments that are too large, or that the real one lacks, and can choose the wrong order."], "caution": "Some of these results are doubtful; see the notes after them.", "values": {"mean_surface_energy_J_per_m2": 0.87, "work_function_eV": [6.93, 4.39], "mean_tensile_surface_stress_averaged_over_directions_N_per_m": 1.2, "outer_atoms_move_out_from_slab_middle_A": [{"O": -0.11}, {"Ag": -0.03}], "moment_within_spheres_of_topmost_atoms_μB": [{"Cr": 2.06}, {"Cr": 2.32}], "their_moment_within_spheres_in_the_crystal_μB": [{"Cr": 2.3}, {"Cr": 2.3}]}, "structure": {"cell": {"a": 2.942, "c": 8.687}, "sites": [["Ag", "2d", "1/3", "2/3", 0.3699], ["Cr", "1a", 0, 0, 0], ["O", "2d", "1/3", "2/3", 0.1143]], "relaxed_in": "r²SCAN", "starting_structure": "a calculated one from the Materials Cloud three-dimensional crystals database, as copied in the data set Massive Atomic Diversity", "slab": {"atoms": 10, "thickness_A": 17.4, "surface_cell": {"a": 2.94, "b": 2.94, "gamma": 120.0}}}, "ground_state": {"method": "r²SCAN", "program": "dft", "energy_above_hull_meV_per_atom": 8, "magnetic_order": "ferromagnetic"}, "notes_on_the_results": {"notes": ["In r²SCAN+U (U = 1 eV on Cr) the crystal is a metal. Here it's relaxed and cut without the U, which our slabs keep only for closed shells, or for magnets with a clear gap. The slab's d or f electrons may still have settled in other orbitals than the crystal's, which isn't checked directly."]}, "run_times": {"this_property": ["The learned potential PET-OMat, first guess at the structure, which DFT may not use (5 atoms): 7 s on 4 vCPUs (AMD EPYC).", "The learned potential PET-OMat, screening and relaxations of candidate slabs, 3 runs (at most 96 atoms): from 22 s (1 face) to 2.9 min (14 faces) on 16 vCPUs, summing to 3.8 min.", "r²SCAN relaxation in a fixed cell, 3 runs (spin-polarised, cell with vacuum): from 13 s (10 atoms, 169 k-points, 4 steps) to 66 s (25 atoms, 52 k-points, 5 steps) on 16 vCPUs (AMD EPYC), summing to 1.9 min.", "r²SCAN single point, 6 runs (spin-polarised): from 13 s (10 atoms, 361 k-points, cell with vacuum) to 2.1 min (5 atoms, 3,458 k-points) on 16 vCPUs, summing to 4.8 min.", "Together these used 2.8 vCPU-hours.", "These runs were for 3 cuts of its faces together."]}}